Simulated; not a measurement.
{"formula": "La4RhAg", "space_group": "C2/c", "property": "plasma frequency and Fermi velocity", "method": {"name": "r²SCAN", "program": "The DFT code and BoltzTraP2 26.3.1", "known_error": "In our tests on 28 metals, its plasma frequencies missed the measured ones by 13% in the median and were mostly too high, most of all in the magnets Fe and FeSn, at 1.7 and 2.6 times the measured."}, "notes": ["BoltzTraP2 interpolated the bands from 3283 irreducible k-points. The sums over the Fermi surface are at 300 K, without spin–orbit coupling. The plasma frequency is Drude's, unscreened. All electrons are taken to have one mean free path λ, which isn't calculated. Correlations that make electrons heavier are left out.", "These are the figures of the magnetic order that is given, and can change much with that order."], "caution": "The crystal's structure or ground state is in some doubt; see the notes after the results.", "structure": {"cell": {"a": 8.962, "b": 14.276, "c": 6.375, "beta": 117.96}, "sites": [["La", "8f", 0.1164, 0.1905, 0.0799], ["La", "8f", 0.2237, 0.4315, 0.3296], ["Rh", "4e", 0, 0.0094, 0.25], ["Ag", "4e", 0, 0.6188, 0.25]], "relaxed_in": "r²SCAN", "starting_structure": "a calculated one from the Alexandria database"}, "values": {"plasma_frequency_eV": 2.14, "rms_fermi_velocity_1e5_m_per_s": 2.36, "resistivity_times_mean_free_path_1e-16_ohm_m2": 27.2, "lowest_plasma_frequency_eV": 2.0, "highest_plasma_frequency_eV": 2.27, "resistivity_times_mean_free_path_along_best_axis_1e-16_ohm_m2": 24.0, "resistivity_times_mean_free_path_along_worst_axis_1e-16_ohm_m2": 29.9, "spin_polarisation_of_current_percent": -6}, "ground_state": {"method": "r²SCAN", "program": "dft", "energy_above_hull_meV_per_atom": 57, "magnetic_order": "ferromagnetic", "kind_of_order_is_decided_in_this_method": false}, "notes_on_the_results": {"notes": ["The plasma frequency is 2.27 eV at 20° from a, 2.12 at 20° from the normal to the ab plane and 2.00 along b, with a root mean square of 2.14.", "The resistivity times λ is 24.0 × 10⁻¹⁶ Ω m² along [10−1], 28.5 at 21° from [101] and 29.9 along b, with a harmonic mean of 27.2.", "The mean plasma frequency is 1.46 eV for the majority spin and 1.56 eV for the minority spin, which add in squares. In these sums the two spins have 0.46 and 0.48 states per eV and atom, with root-mean-square velocities of 2.30 and 2.40 × 10⁵ m/s. With one relaxation time, the current's spin polarisation is 6%, in favour of the minority spin.", "The remaining notes are on the crystal's structure and ground state.", "Another structure of this formula, one from Alexandria in space group F-43m, lies 46 meV per atom below the crystal.", "DFT often gives a metal weak moments that the real one lacks, so this one's may not be real."]}, "run_times": {"this_property": ["r²SCAN single point with band energies, 14 runs (12 atoms, 288 k-points, spin-polarised): from 57 s (bands at 69 k-points) to 6.0 min (bands at 656 k-points) on 16 vCPUs, summing to 50 min.", "BoltzTraP2, band interpolation and Boltzmann transport, 4 runs (12 atoms): from 4 s (19 bands, 69 irreducible k-points) to 9 s (20 bands, 1,177 irreducible k-points) on 4 vCPUs (Intel Xeon), summing to 22 s.", "BoltzTraP2, band interpolation and Boltzmann transport (12 atoms, 20 bands, 3,283 irreducible k-points): 40 s on 32 vCPUs (AMD EPYC).", "Together these used 14 vCPU-hours."]}}